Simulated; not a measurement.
{"formula": "MoZn3", "space_group": "P6_3/mmc", "property": "orbital make-up of the electronic states", "method": {"name": "r²SCAN, with Löwdin's projections of the states", "program": "our DFT code", "known_error": "In our tests on 61 crystals, our DFT code and VASP agreed within 0.05 eV on a centre and 1 point on a share nine times in ten, but another choice of orbitals often changes a share by 10 to 60% of itself, and typically moves a centre by 0.1 eV, or by 0.3 for an early metal's d and 0.7 for a metal's p."}, "notes": ["Our DFT code projects the states on free atoms' orbitals, made orthogonal by Löwdin's method, and our own script averages over energy, so counts and shares are approximate.", "A shell's centre is the mean energy of the middle 80% of its filled states, over all its element's atoms, and its marks are the means around their 10% and 90% points. Its count includes its share of the bonds, so a formally empty shell has one too.", "In our tests against measurement (in arXiv:1505.05245 and arXiv:2007.11150), r²SCAN put the d states of Zn and Cd 1.6 to 3.2 eV too high.", "Energies are from the Fermi level, and states are counted down to −17 eV. A shell may have gaps between its marks, so its centre is a mean and needn't be a level. Weight in a distant band can pull a mark far out, and the centre too.", "Densities of states are of both spins, and are converged to about 5%, except beside narrow peaks and in dips. Those at the Fermi level are averaged over about 0.1 eV, so beside a steep edge they take in its tail.", "The rest of the states lies in shells that aren't named, such as most elements' outer s, or in no orbital, as between the atoms. Most metals' empty p shells aren't projected on, so their neighbours' counts and shares take in part of that weight."], "values": {"filled_shells": {"Mo 4d": {"electrons_per_atom": 6.3, "centre_eV": -1.95, "lower_mark_eV": -5.7, "upper_mark_eV": -0.4}, "Zn 3d": {"electrons_per_atom": 10.0, "centre_eV": -7.42, "lower_mark_eV": -8.0, "upper_mark_eV": -6.8}}, "states_at_the_fermi_level_per_eV_per_atom": 0.16, "mean_states_per_eV_per_atom_in_ranges_from_the_fermi_level": {"−1.5 to 0 eV": 0.52, "−0.3 to 0 eV": 0.49, "0 to 0.3 eV": 0.08, "0 to 1.5 eV": 0.43}, "shares_at_the_fermi_level_percent": {"Mo 4d": 77, "Zn 3d": 4, "the rest": 19}, "states_at_the_fermi_level_per_eV_per_atom_of_its_element": {"Mo 4d": 0.49, "Zn 3d": 0.008}}, "structure": {"cell": {"a": 5.393, "c": 8.918}, "sites": [["Mo", "2a", 0, 0, 0], ["Mo", "2c", "1/3", "2/3", 0.25], ["Zn", "6g", 0.5, 0, 0], ["Zn", "6h", 0.8336, 0.6672, 0.25]], "relaxed_in": "r²SCAN", "starting_structure": "a calculated one from the Alexandria database"}, "ground_state": {"method": "r²SCAN", "program": "our DFT code", "energy_above_hull_meV_per_atom": 60, "magnetic_order": "none"}, "notes_on_the_results": {"notes": ["Within 1.5 eV of the Fermi level the density of states, per eV and atom and averaged over about 0.1 eV, is highest (1.12) at the lower end of that range. Within 1.5 eV of the Fermi level it is lowest (0.073) at +0.20 eV.", "The remaining notes are on the crystal's structure and ground state.", "The crystal lies 60 meV per atom above another structure of this formula, one from OQMD in space group Pm-3m."]}, "run_times": {"this_property": ["Our DFT code, r²SCAN single point with density of states (16 atoms, 256 k-points, 1,568-point k-mesh for the density of states): 48 s on 16 vCPUs (Intel Xeon)."]}}